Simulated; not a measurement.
{"material": "amorphous In₅₄Al₂₅W₁₂Zn₉ oxide", "nominal_atomic_percent": {"Al": 9.49, "In": 20.49, "O": 62.05, "W": 4.55, "Zn": 3.42}, "how_its_cells_were_made": "The learned potential PET-MAD-S 1.6 cooled 6 melts of about 100 atoms (starting temperature 3000 to 3600 K) at 67 to 78 K/ps, with its pressure corrected to DFT's, to 45% of their starting temperature, and then to 300 K in a few ps. VASP, in r²SCAN+rVV10 without spin, then relaxed each glass's atoms and volume at 0 K. Springs kept the hot anions from pairing. So fast a quench leaves more disorder than a real glass has, and the composition may really crystallise or unmix.", "cell": "Number 5 of 6. One cell's values scatter about the glass's.", "atoms_in_the_cell": {"Al": 9, "In": 21, "O": 63, "W": 5, "Zn": 3}, "structure": {"method": "A learned potential's quench, last relaxed in r²SCAN+rVV10 by our DFT code.", "cubic_cell_side_angstrom": 11.069, "positions_angstrom": {"Al": [[9.61, 5.9, 8.3], [7.1, 4.75, 6.41], [10.59, 7.81, 11.0], [6.72, 10.44, 8.5], [10.09, 4.5, 10.89], [5.79, 2.41, 7.6], [0.36, 1.96, 5.49], [7.32, 4.62, 9.52], [7.41, 7.61, 6.65]], "In": [[7.16, 4.19, 1.9], [6.07, 1.11, 2.42], [7.93, 2.3, 4.83], [7.37, 8.09, 1.99], [7.18, 10.04, 4.55], [1.05, 10.31, 6.33], [2.09, 4.74, 10.94], [3.22, 1.05, 8.54], [4.92, 2.9, 11.05], [1.84, 10.96, 3.37], [5.15, 10.07, 10.9], [8.72, 10.96, 0.46], [5.05, 6.61, 10.58], [1.02, 7.48, 8.31], [0.95, 1.57, 0.06], [10.27, 5.13, 5.17], [7.98, 8.13, 9.94], [10.18, 2.59, 2.45], [10.58, 6.07, 2.18], [5.59, 6.76, 4.13], [4.32, 1.97, 4.91]], "O": [[6.91, 6.32, 9.7], [10.06, 1.98, 4.43], [5.25, 3.11, 2.17], [2.86, 10.34, 7.4], [2.81, 3.38, 4.02], [4.12, 4.85, 10.64], [1.11, 1.45, 2.2], [9.95, 9.5, 10.72], [0.4, 3.51, 10.65], [6.28, 0.82, 4.46], [1.43, 0.45, 9.51], [4.86, 2.16, 9.15], [1.19, 8.3, 10.26], [0.11, 4.31, 3.37], [9.92, 7.31, 9.27], [3.07, 9.94, 0.05], [6.87, 3.75, 10.94], [0.58, 3.59, 6.11], [1.79, 0.97, 5.19], [4.34, 7.79, 8.97], [9.74, 6.77, 3.89], [1.93, 5.35, 1.96], [7.74, 10.31, 2.25], [8.34, 4.37, 5.15], [2.59, 9.22, 2.55], [7.35, 8.83, 7.98], [8.5, 0.26, 5.84], [1.24, 6.06, 4.82], [5.51, 0.85, 0.53], [6.26, 6.32, 5.99], [6.03, 8.26, 0.35], [9.94, 1.48, 0.68], [2.63, 7.85, 6.93], [4.96, 10.29, 8.74], [3.75, 6.0, 3.84], [9.11, 4.65, 9.45], [3.32, 7.2, 0.76], [9.38, 0.4, 9.02], [8.32, 6.14, 7.18], [0.38, 9.75, 4.47], [8.97, 2.8, 7.27], [7.26, 10.23, 10.18], [11.04, 5.69, 7.27], [3.11, 4.7, 6.53], [1.86, 5.6, 8.91], [7.91, 2.38, 2.72], [10.89, 0.96, 6.88], [6.67, 6.1, 2.48], [2.03, 2.92, 8.33], [6.15, 3.16, 5.81], [0.0, 5.97, 0.12], [0.05, 9.17, 7.66], [3.83, 0.86, 3.21], [5.27, 8.83, 6.3], [7.03, 0.98, 7.83], [9.3, 4.39, 1.39], [8.91, 7.43, 0.79], [4.34, 1.61, 6.84], [8.26, 8.5, 5.38], [6.65, 4.0, 8.03], [6.02, 8.65, 3.51], [2.81, 2.67, 0.38], [0.47, 8.08, 1.53]], "W": [[2.24, 5.09, 3.71], [1.7, 4.39, 7.45], [2.23, 8.56, 0.9], [9.07, 1.07, 7.4], [4.01, 8.84, 7.55]], "Zn": [[10.09, 8.49, 4.57], [3.06, 2.38, 2.24], [0.01, 10.23, 9.31]]}}, "density": {"method": "The volume that VASP's r²SCAN+rVV10 gave after the learned potential's quench.", "known_error": "It was 4% from the measured density (root mean square) in 45 oxide glasses and dense films.", "g_per_cm3": 5.85}, "thermal_conductivity": {"method": "Calculated by the harmonic theory of Allen and Feldman, in r²SCAN+rVV10 without spin, by our plane-wave PAW DFT code. That relaxed the cell's atoms again at its volume, to 0.003 eV/Å, and found its force constants by perturbation theory, at 500 eV and Γ. They were interpolated to 4×4×4 wavevectors, with the long-ranged forces of the Born charges. A mode's diffusivity sums its couplings to the others by the heat flux, and we gave that sum's delta function a Gaussian's standard deviation of 1.1 meV, which is four spacings of the lower half of the modes. The modes have Bose–Einstein statistics, and the structure is frozen at every temperature. Anharmonicity, the long free paths of sound waves, any electrons' heat and a film's interfaces are left out.", "known_error": "It usually reads low, and it failed its check on films. For about 55 bulk oxide glasses at room temperature, it gave a median 0.8 of the measured value, and 0.65 to 1.1 for eight in ten. About a quarter of those were measured as diffusivities, which we multiplied by our own heat capacities. For 19 oxide and nitride films the median was 0.8 too, but that range was 0.5 to 1.6, and it predicted the changes between one laboratory's films no better than assuming none. In–Zn and In–Ga–Zn oxides read 0.45 to 0.75, and no oxide of Hf or Zr could be checked. Other temperatures are nearly unchecked, and the cold values can be much lower still, as Si₃N₄'s was at 100 K.", "at_300_k_w_per_m_k": 0.644, "along_x_y_and_z_at_300_k_w_per_m_k": [0.63, 0.666, 0.637], "by_temperature_w_per_m_k": {"100 K": 0.365, "150 K": 0.477, "200 K": 0.553, "250 K": 0.607, "300 K": 0.644, "400 K": 0.692, "500 K": 0.718, "600 K": 0.734}}, "dielectric_response": {"method": "Perturbation theory in r²SCAN+rVV10 by our DFT code, on a shifted 2×2×2 mesh, with the ions' part from the harmonic modes at Γ. One soft mode can dominate that part in a cell.", "known_error": "These weren't themselves checked against measurements. In 356 oxide cells both constants were a median 2% above those of a method in VASP, whose static constant erred by about 25% against measured oxides. That one was 1.6 to 1.8 times too high for five of nine films with much La or Zr, and only 0.4 to 0.6 of the four highest measured constants, those of Nb₂O₅, SrTa₂O₆, LaLuO₃ and a bismuth borate.", "electronic_dielectric_constant": 3.79, "static_dielectric_constant": 16.2, "mean_born_charges_e": {"Al": 2.85, "In": 3.27, "O": -1.98, "W": 4.86, "Zn": 2.08}}, "run_times": ["r²SCAN+rVV10 relaxation, perturbation theory with a field and Allen–Feldman sums in our DFT code (101 atoms): 581 s on 16 vCPUs (AMD EPYC)."]}